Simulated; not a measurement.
{"formula": "Cr2CAs", "space_group": "R-3m", "property": "Bader charges", "method": {"name": "r²SCAN, with Bader's analysis of the density", "program": "our DFT code", "known_error": "In our tests on over 100 crystals, our DFT code's and VASP's mean charges of an element differed by 0.01 e in the median, and by about 0.3 e at most, in perchlorates, where our DFT code's match a calculation with all the electrons."}, "notes": ["A Bader charge is not an oxidation state: in a salt it's usually smaller, and in an alloy it also counts how the atoms share the space.", "Our own script averages the atoms' charges, and gives any maximum of the density on a bond between two like atoms of a non-metal or metalloid to those atoms.", "Electrons between the atoms, as in an electride, count as an atom's unless the density has a maximum there.", "The remaining notes are on the crystal's structure and ground state.", "r²SCAN puts the magnetic metals Cr, Fe and Co too low in energy beside many of their compounds, so one that has been made can seem unstable, most of all where that element is among its competing phases.", "r²SCAN can give a metal moments that are too large, or that the real one lacks, and can choose the wrong order."], "caution": "The crystal's structure or ground state is in some doubt; see the notes after the results.", "values": {"mean_charges_e": {"Cr": 1.18, "C": -1.57, "As": -0.79}, "mean_basin_volumes_Å3": {"Cr": 9.1, "C": 10.9, "As": 19.2}}, "structure": {"cell": {"a": 3.115, "c": 17.227}, "sites": [["Cr", "6c", 0, 0, 0.275], ["C", "3a", 0, 0, 0], ["As", "3b", 0, 0, 0.5]], "relaxed_in": "r²SCAN", "starting_structure": "a calculated one from the Alexandria database"}, "ground_state": {"method": "r²SCAN", "program": "our DFT code", "energy_above_hull_meV_per_atom": 112, "magnetic_order": "antiferromagnetic"}, "notes_on_the_results": {"notes": ["The remaining notes are on the crystal's structure and ground state.", "Another structure of this formula, one built by analogy with a form of V₂CAs, in space group P6_3/mmc, lies 41 meV per atom below the crystal."]}, "run_times": {"this_property": ["Our DFT code, r²SCAN single point with Bader charges (8 atoms, 1,024 k-points, spin-polarised): 15 s on 16 vCPUs (AMD EPYC)."]}}